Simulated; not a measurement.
{"formula": "FePd4Ag2", "space_group": "R-3m", "property": "electric field gradients and quadrupole couplings", "method": {"name": "r²SCAN", "program": "our DFT code", "known_error": "In our tests on 74 crystals, none a known magnet or with a U, 83 quadrupole couplings lay typically 10% from the measured ones, but small ones can be far off, and in four salts with nearly degenerate d orbitals Fe's Mössbauer splittings were mostly 1.6 to 3 times too large."}, "notes": ["The gradients are for atoms at rest. Vzz is the tensor's principal value of largest size. A coupling is the size of eQVzz/h, for the isotope's tabulated quadrupole moment Q (Stone, IAEA, INDC(NDS)-0833, 2021). A site's number counts its element's sites in the structure's order.", "The gradients are those of the magnetic state, whose order, uneven filling of the orbitals or slight distortion can give a site a gradient or an asymmetry that the structure's symmetry forbids. Where it makes a site's atoms differ, the largest is given. An NQR line leaves out the hyperfine field of that order, which would split it.", "The remaining notes are on the crystal's structure and ground state.", "r²SCAN puts the magnetic metals Cr, Fe and Co too low in energy beside many of their compounds, so one that has been made can seem unstable, most of all where that element is among its competing phases.", "r²SCAN can give a metal moments that are too large, or that the real one lacks, and can choose the wrong order."], "caution": "Some of these results are doubtful; see the notes after them.", "values": {"sites": {"Fe": {"Vzz_1e21_V_per_m2": -0.76, "asymmetry": 0.0}, "Pd1": {"Vzz_1e21_V_per_m2": -2.92, "asymmetry": 0.0, "Vzz_axis": "along c", "isotope": "105Pd", "quadrupole_coupling_size_MHz": 46.6, "highest_NQR_line_MHz": 14.0}, "Pd2": {"Vzz_1e21_V_per_m2": 5.37, "asymmetry": 0.0, "Vzz_axis": "along c", "isotope": "105Pd", "quadrupole_coupling_size_MHz": 85.7, "highest_NQR_line_MHz": 25.7}, "Ag": {"Vzz_1e21_V_per_m2": -1.53, "asymmetry": 0.0}}}, "structure": {"cell": {"a": 2.791, "c": 47.351}, "sites": [["Fe", "3a", 0, 0, 0], ["Pd", "6c", 0, 0, 0.1426], ["Pd", "6c", 0, 0, 0.29], ["Ag", "6c", 0, 0, 0.427]], "relaxed_in": "r²SCAN", "starting_structure": "a calculated one from the Alexandria database"}, "ground_state": {"method": "r²SCAN", "program": "our DFT code", "energy_above_hull_meV_per_atom": 63, "magnetic_order": "antiferromagnetic", "kind_of_order_is_decided_in_this_method": false}, "notes_on_the_results": {"notes": ["By Löwdin's projections, Pd1's d orbitals hold 9.38 electrons, and dxy + dx²−y² − (dxz + dyz)/2 − dz² is −0.11, with z along the axis of Vzz; Pd2's d orbitals hold 9.39 electrons, and dxy + dx²−y² − (dxz + dyz)/2 − dz² is +0.02, with z along the axis of Vzz. These counts move charge from anions to cations, so they compare only between sites with like neighbours, and to about 0.03 electron. A positive imbalance makes Vzz more positive, but uneven p orbitals, which aren't counted, often outweigh it.", "The gradient at Pd1 and Pd2 is what is left of large parts that cancel. In our repeats of gradients over 0.3 × 10²¹ V/m² that passed our other checks, our DFT code's and VASP's sizes differed by over a quarter at 3 of 36 sites of Pd and 12 of 55 of Pt.", "At Fe and Ag, a coarser mesh of k-points may change the gradient by up to a quarter, or by 0.04 × 10²¹ V/m² where it is small.", "The remaining notes are on the crystal's structure and ground state.", "The magnetic order is undecided, since the lowest states are too close to rank with confidence."]}, "run_times": {"this_property": ["Our DFT code, r²SCAN single point with electric field gradients, 2 runs (14 atoms, spin-polarised): 57 s (529 k-points) and 1.7 min (1,156 k-points) on 16 vCPUs (AMD EPYC).", "Our DFT code, r²SCAN single point (14 atoms, 529 k-points, spin-polarised): 75 s on 16 vCPUs (AMD EPYC).", "Together these used 62 vCPU-minutes."]}}